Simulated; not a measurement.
{"formula": "ZnAs", "space_group": "Pbca", "property": "relaxed structure and ground state", "method": {"name": "r²SCAN+D4", "program": "dft", "in_general": "The crystal is relaxed with density functional theory in a plane-wave PAW code, using r²SCAN+D4, with spin. That is r²SCAN, a meta-GGA functional, with the D4 correction for dispersion forces. DFT starts from a learned potential's guess (PET-MAD or PET-OMat) where that lies near the starting structure, and from the starting structure too where the guess goes far. A few collinear magnetic orders are tried wherever a moment survives, and the relaxation keeps the starting symmetry unless such an order lowers it. All this is at 0 K, for perfectly ordered crystals, without zero-point energy, spin–orbit coupling or a Hubbard U. D4 adds an attraction between pairs of atoms, whose strength goes by their elements, their numbers of neighbours and their estimated charges, and a term for triples. For many elements the pairs' strength can change abruptly with the number of neighbours, which put steps of up to 40 meV per atom in the energies of their measured crystals as we scaled the cells. Such steps turned up with Be, Na, Mg, K, Ca, Cr, Mn, Fe, Co, Ni, Rb, Sr, Tc, Ru, Pd, In, Sn, Cs, Ba, Eu, Re, Os, Tl and Pb, though seldom with some of them. Smaller ones, of up to about 7 meV per atom, also turned up with some of the other elements, most often Mo and W."}, "values": {"volume_Å3_per_atom": 19.16, "density_g_per_cm3": 6.08, "formation_energy_eV_per_atom": -0.2, "band_gap_eV": 0.63, "least_direct_gap_eV": 1.06, "magnetic_order": "none"}, "structure": {"cell": {"a": 5.648, "b": 7.212, "c": 7.527}, "sites": [["Zn", "8c", 0.0363, 0.1151, 0.1333], ["As", "8c", 0.1371, 0.5741, 0.8989]], "relaxed_in": "r²SCAN+D4", "starting_structure": "a measured one from the Crystallography Open Database", "before_relaxation": {"space_group": "Pbca", "cell": {"a": 5.673, "b": 7.275, "c": 7.557}, "sites": [["Zn", "8c", 0.0414, 0.1202, 0.1355], ["As", "8c", 0.1382, 0.5727, 0.8992]]}}, "measured": ["Measured at 300 K: a = 5.673 Å, b = 7.275 Å and c = 7.557 Å (Fischer et al., Inorganic Chemistry, 2014; COD 4340532). The relaxed volume is 1.7% smaller. In the measured cell, the relaxed fractional coordinates put every atom within 0.05 Å of its measured place."], "notes_on_the_results": {"notes": ["Relaxed ZnAs: space group Pbca, 16 atoms in the primitive cell, 19.16 Å³ per atom, 6.08 g/cm³", "Neighbours: Zn has 4 As at 2.46 to 2.65 Å and 1 Zn at 2.64 Å [ZnAs₄, with angles of 89 to 132°]. As has 1 As at 2.42 Å and 4 Zn at 2.46 to 2.65 Å.", "Formation energy: −0.200 eV per atom, from hcp Zn (space group P6_3/mmc) and grey As (space group R-3m).", "Magnetism: no moments survive from a start with parallel spins.", "Band gap (r²SCAN+D4): 0.63 eV, indirect, from a point near k = (0.45, 0, 0) to a point near k = (0.28, 0.24, 0.12). The least direct gap is 1.06 eV, at a point near k = (0.32, 0.17, 0.07). Here k is in the reciprocal axes of the conventional cell."]}, "run_times": {"this_calculation": ["r²SCAN+D4 single point, 3 runs (16 atoms): from 11 s (120 k-points) to 14 s (36 k-points, spin-polarised) on 4 vCPUs (AMD EPYC), summing to 38 s.", "r²SCAN+D4 relaxation (16 atoms, 72 k-points, 6 steps): 10 s on 16 vCPUs (AMD EPYC).", "r²SCAN+D4 single point with band energies, 3 runs (16 atoms, 72 k-points): from 9 s (bands at 104 k-points) to 10 s (bands at 44 k-points) on 16 vCPUs, summing to 29 s.", "r²SCAN+D4 single point with band energies, 2 runs (16 atoms, 72 k-points, bands at 15 k-points): 12 s each on 4 vCPUs (AMD EPYC).", "Together these used 15 vCPU-minutes."]}}